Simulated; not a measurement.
{"formula": "SnCl2", "space_group": "Pnma", "property": "relaxed structure and ground state", "method": {"name": "r²SCAN0", "program": "dft", "in_general": "The crystal is relaxed with density functional theory in a plane-wave PAW code, using r²SCAN0, a hybrid of r²SCAN with a quarter of exact exchange, with spin. DFT starts from a learned potential's guess (PET-MAD or PET-OMat) where that lies near the starting structure, and from the starting structure too where the guess goes far. A few collinear magnetic orders are tried wherever a moment survives, and the relaxation keeps the starting symmetry unless such an order lowers it. All this is at 0 K, for perfectly ordered crystals, without zero-point energy, spin–orbit coupling, a Hubbard U or long-range dispersion forces. Here r²SCAN relaxes each crystal first and searches its magnetic orders. r²SCAN0 then relaxes it again on a coarser k-mesh, and its energy is corrected to the usual mesh by the change that r²SCAN shows between the two. In HSE06, where we tested it, that leaves an error of about 2 meV per atom in an insulator, and up to 20 in a metal. Where both functionals give a crystal no moments and a gap of over 0.15 eV, and r²SCAN shows that the coarser mesh displaces its structure, that is corrected in the same way."}, "structure": {"cell": {"a": 8.108, "b": 4.27, "c": 9.76}, "sites": [["Sn", "4c", 0.2271, 0.25, 0.0572], ["Cl", "4c", 0.0223, 0.25, 0.8568], ["Cl", "4c", 0.1461, 0.25, 0.4202]], "relaxed_in": "r²SCAN0", "starting_structure": "a measured one from the Crystallography Open Database", "before_relaxation": {"space_group": "Pnma", "cell": {"a": 7.793, "b": 4.43, "c": 9.207}, "sites": [["Sn", "4c", 0.231, 0.25, 0.074], ["Cl", "4c", 0.022, 0.25, 0.845], ["Cl", "4c", 0.144, 0.25, 0.425]]}}, "values": {"volume_Å3_per_atom": 28.16, "density_g_per_cm3": 3.73, "formation_energy_eV_per_atom": -1.107, "band_gap_eV": 4.85, "least_direct_gap_eV": 5.0, "magnetic_order": "none"}, "measured": ["Measured at an unlisted temperature: a = 7.793 Å, b = 4.430 Å and c = 9.207 Å (Acta Crystallographica 14, 1002, 1961; COD 2310517). The relaxed volume is 6.3% larger. In the measured cell, the relaxed fractional coordinates put every atom within 0.16 Å of its measured place."], "notes_on_the_results": {"notes": ["Relaxed SnCl₂: space group Pnma, 12 atoms in the primitive cell, 28.16 Å³ per atom, 3.73 g/cm³", "Neighbours: Sn has 5 Cl (1 at 2.57, 2 at 2.72 and 2 at 3.06 Å) [1 more Cl at 3.40 Å]. Cl1 has 3 Sn (1 at 2.57 and 2 at 3.06 Å). Cl2 has 2 Sn at 2.72 Å (103° apart).", "The strongest bonds, judged by their lengths, form chains, and the shortest contact between those is Sn–Cl at 3.06 Å.", "Formation energy: −1.107 eV per atom, from grey Sn (space group Fd-3m) and Cl₂ molecules.", "Magnetism: no moments.", "r²SCAN had relaxed the crystal to 27.87 Å³ per atom.", "Band gap (r²SCAN0): 4.85 eV, indirect, from a point near k = (0, 0.24, 0) to the zone-boundary point k = (0.5, 0, 0.5). The least direct gap is 5.00 eV, at a point near k = (0.41, 0, 0.11). On this structure r²SCAN's gap is 3.39 eV, and its least direct gap is 3.52 eV. Here k is in the reciprocal axes of the conventional cell."]}, "run_times": {"this_calculation": ["r²SCAN single point, 3 runs (12 atoms): from 7 s (8 k-points) to 17 s (36 k-points, spin-polarised) on 4 vCPUs (AMD EPYC), summing to 39 s.", "r²SCAN relaxation (12 atoms, 36 k-points, 9 steps): 71 s on 4 vCPUs (Intel Xeon).", "r²SCAN relaxation (12 atoms, 120 k-points, 2 steps): 22 s on 16 vCPUs (Intel Xeon).", "r²SCAN0 relaxation (12 atoms, 8 k-points, 8 steps): 3.4 min on 16 vCPUs (Intel Xeon).", "r²SCAN single point with band energies (12 atoms, 36 k-points, bands at 69 k-points): 10 s on 16 vCPUs (Intel Xeon).", "r²SCAN single point with band energies, 2 runs (12 atoms, 36 k-points): 9 s (bands at 14 k-points) and 13 s (bands at 22 k-points) on 4 vCPUs.", "r²SCAN0 single point with band energies (12 atoms, 20 k-points, bands at 3 k-points): 66 s on 16 vCPUs (Intel Xeon).", "Together these used 89 vCPU-minutes."]}}